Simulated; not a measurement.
{"material": "amorphous Zn₂₈Ga₂₇In₂₃Sn₂₂ oxide", "family": "amorphous oxide semiconductors", "design": {"base": "Sn", "second": "Zn", "second_percent": 28, "third": "In", "third_percent": 23, "fourth": "Ga", "fourth_percent": 27}, "nominal_atomic_percent": {"Ga": 10.93, "In": 9.31, "O": 59.51, "Sn": 8.91, "Zn": 11.34}, "method": "One cell of this glass, which learned potentials quenched from the melt and DFT then relaxed. One cell's values scatter about the glass's. Springs kept the hot anions from pairing. So fast a quench leaves more disorder than a real glass has, and the composition may really crystallise or unmix. VASP then calculated the cells in r²SCAN+rVV10 at one k-point, without spin. A cell counts as relaxed if no force is over 0.15 eV/Å. A learned potential proposes how the ions follow a strain or a field, and directions in which it slides are pinned. That can leave one cell's modulus a fifth too high. The moduli are Voigt's averages, an upper bound. Neighbours are counted within 1.32 times the cation's usual distance to its three nearest anions, and their means are over the cations. The mean bond length averages each kind of bond's median. The formation energy is from the elements' crystals and molecules, whose runs had their own cutoff and k-meshes, with no correction. The electrons' responses are plain r²SCAN's. ε∞ is from our DFT code, by perturbation theory on a 3×3×3 mesh, with the cells as VASP had relaxed them. The ions' part of κ is VASP's, with Born charges from a finite field at one k-point. The spectrum is VASP's, of independent electrons on a 3×3×3 mesh, with the empty bands raised by HSE06's shift. Tauc's line is fitted where α is 30,000 to 200,000 per cm, and no gap is given where it ends well below the cells' lowest transitions. The index is at 633 nm, from our DFT code's ε∞, with that spectrum's dispersion.", "check_against_measurements": {"summary": "Against measurements on dense films and bulk glasses of oxides and oxynitrides, this method's mean error, and its root-mean-square error in a change, were: density 1% low and 5% (45 cases); Young's modulus 18% low and 21% (29 cases); index 1% high and 3% (34 cases); dielectric constant κ 3% low and 37% (76 cases); Tauc gap 13% low and 23% (31 cases, and 1 with no value). Over amorphous materials of all sorts, they were 1% high and 2% for 50 bond lengths, and 1% high and 13% for 53 coordination numbers. No formation energy or thermal conductivity was compared. Those cases had ε∞ from VASP's finite field at one k-point, so the index and κ with our DFT code's ε∞ haven't been compared with measurements.", "properties": {"density": {"bar": "met", "least_change_taken_as_resolved": "12%"}, "Young's modulus": {"bar": "missed, with an error in a change of 21% (23% among films), against a bar of 11% and 64% for predicting no change", "least_change_taken_as_resolved": "26%"}, "refractive index": {"bar": "missed, with an error in a change of 4.1% among films, against a bar of 3.5% and 19% for predicting no change", "least_change_taken_as_resolved": "7%"}, "dielectric constant κ": {"bar": "missed, with an error in a change of 37% (45% among films), against a bar of 15% and 90% for predicting no change", "least_change_taken_as_resolved": "57%"}, "mean bond length": {"bar": "missed, with an error in a change of 2.7% among films, against a bar of 2% and 22% for predicting no change", "least_change_taken_as_resolved": "4%"}, "mean coordination number": {"bar": "missed, with an error in a change of 13% (15% among films), against a bar of 10% and 69% for predicting no change", "least_change_taken_as_resolved": "17%"}}}, "atoms_in_the_cell": {"Ga": 10, "In": 10, "O": 59, "Sn": 9, "Zn": 11}, "density_g_per_cm3": 6.195, "youngs_modulus_gpa": 125.203, "mean_coordination": 5.2, "mean_bond_length_angstrom": 2.045, "formation_energy_ev_per_atom": -1.784, "static_dielectric_constant": 13.45, "refractive_index": 2.098, "bulk_modulus_gpa": 125.843, "shear_modulus_gpa": 46.921, "electronic_dielectric_constant": 4.19, "hse06_gap_between_levels_at_gamma_ev": 2.394, "failures": [], "structure_from_the_learned_potential": {"cubic_cell_side_angstrom": 10.725, "positions_angstrom": {"Ga": [[5.761, 8.074, 7.731], [1.653, 9.58, 0.797], [8.283, 5.254, 3.579], [1.919, 0.775, 6.496], [7.537, 7.793, 1.907], [10.663, 1.698, 4.093], [5.27, 1.253, 4.459], [7.897, 2.27, 2.434], [4.818, 7.347, 0.064], [0.102, 7.08, 0.836]], "In": [[5.157, 4.716, 2.37], [8.683, 2.816, 9.424], [8.971, 10.44, 10.62], [7.521, 2.764, 5.805], [8.41, 6.261, 6.603], [5.567, 5.456, 5.617], [0.234, 3.957, 1.755], [5.865, 4.998, 8.759], [2.997, 5.646, 7.762], [3.703, 10.301, 9.537]], "O": [[6.937, 4.345, 4.473], [7.954, 1.428, 0.337], [7.887, 8.723, 0.195], [4.743, 6.732, 7.012], [0.375, 10.567, 4.136], [7.937, 1.703, 7.695], [1.312, 2.499, 2.904], [0.568, 10.28, 6.85], [10.569, 2.782, 0.004], [0.912, 5.454, 0.442], [9.582, 2.634, 5.291], [1.459, 5.132, 3.212], [1.623, 7.235, 7.483], [2.552, 10.529, 2.464], [10.269, 5.19, 7.292], [3.534, 8.262, 3.506], [3.979, 6.203, 1.405], [8.173, 8.939, 3.23], [4.114, 4.983, 4.17], [1.684, 9.528, 9.553], [9.488, 9.92, 8.729], [9.525, 5.886, 4.781], [7.408, 7.235, 8.185], [0.868, 7.992, 4.64], [3.114, 10.547, 5.537], [1.433, 2.316, 5.524], [4.995, 8.597, 9.295], [1.342, 7.965, 1.751], [9.911, 7.83, 6.753], [2.32, 1.096, 0.075], [1.902, 4.947, 5.953], [8.95, 3.994, 2.337], [6.655, 3.406, 9.778], [4.042, 5.932, 9.578], [5.773, 8.256, 1.527], [10.372, 7.348, 9.673], [8.902, 4.986, 9.848], [6.998, 6.043, 2.485], [6.471, 3.256, 1.659], [9.099, 6.746, 1.277], [5.554, 1.736, 6.22], [3.508, 9.069, 0.561], [8.566, 10.324, 5.63], [3.562, 3.548, 1.261], [9.443, 1.325, 2.724], [4.442, 4.139, 7.349], [7.137, 4.652, 7.048], [3.831, 2.223, 3.77], [6.942, 7.251, 5.321], [5.507, 10.164, 3.978], [1.864, 4.161, 9.055], [5.166, 1.006, 9.11], [6.502, 6.206, 10.507], [2.64, 1.35, 8.1], [6.998, 1.696, 3.968], [6.113, 9.574, 6.765], [4.859, 0.747, 1.436], [10.51, 2.164, 8.153], [10.58, 9.973, 1.062]], "Sn": [[2.132, 9.481, 4.216], [0.527, 6.438, 5.867], [0.371, 8.724, 8.272], [2.466, 3.774, 4.342], [8.319, 7.025, 9.951], [7.051, 9.228, 4.966], [4.543, 9.58, 2.248], [1.322, 2.256, 9.462], [3.093, 1.727, 1.879]], "Zn": [[4.375, 2.296, 7.739], [6.409, 0.507, 7.647], [2.867, 4.992, 0.137], [2.582, 6.706, 2.7], [0.1, 5.217, 9.245], [0.035, 3.428, 6.614], [5.963, 1.86, 0.11], [7.553, 4.665, 0.717], [9.446, 0.511, 7.266], [10.146, 9.27, 5.393], [9.65, 10.121, 2.763]]}}, "structure_relaxed_by_dft": {"cubic_cell_side_angstrom": 10.705, "positions_angstrom": {"Ga": [[5.74, 8.065, 7.695], [1.654, 9.563, 0.8], [8.265, 5.239, 3.566], [1.929, 0.77, 6.484], [7.528, 7.777, 1.906], [10.641, 1.686, 4.082], [5.237, 1.234, 4.47], [7.869, 2.244, 2.414], [4.806, 7.343, 0.059], [0.106, 7.071, 0.844]], "In": [[5.138, 4.716, 2.362], [8.656, 2.819, 9.402], [8.949, 10.443, 10.598], [7.498, 2.751, 5.795], [8.395, 6.246, 6.588], [5.55, 5.45, 5.6], [0.227, 3.944, 1.747], [5.866, 4.993, 8.747], [2.991, 5.647, 7.737], [3.697, 10.282, 9.516]], "O": [[6.916, 4.329, 4.466], [7.927, 1.443, 0.359], [7.879, 8.718, 0.19], [4.695, 6.754, 6.951], [0.385, 10.534, 4.129], [7.928, 1.709, 7.689], [1.306, 2.487, 2.889], [0.586, 10.24, 6.834], [10.54, 2.77, 10.701], [0.914, 5.44, 0.436], [9.556, 2.636, 5.274], [1.439, 5.113, 3.208], [1.621, 7.229, 7.468], [2.545, 10.504, 2.466], [10.252, 5.174, 7.283], [3.548, 8.235, 3.513], [3.967, 6.192, 1.397], [8.171, 8.917, 3.235], [4.096, 4.979, 4.157], [1.692, 9.494, 9.534], [9.475, 9.906, 8.715], [9.513, 5.88, 4.763], [7.384, 7.219, 8.165], [0.884, 7.963, 4.637], [3.143, 10.546, 5.506], [1.429, 2.315, 5.518], [4.994, 8.596, 9.269], [1.348, 7.951, 1.773], [9.885, 7.813, 6.745], [2.304, 1.082, 0.084], [1.908, 4.942, 5.94], [8.924, 3.977, 2.318], [6.633, 3.395, 9.753], [4.039, 5.935, 9.545], [5.769, 8.247, 1.52], [10.352, 7.336, 9.655], [8.88, 4.979, 9.818], [6.963, 6.033, 2.491], [6.436, 3.257, 1.661], [9.078, 6.721, 1.282], [5.54, 1.736, 6.225], [3.51, 9.043, 0.558], [8.564, 10.321, 5.617], [3.537, 3.537, 1.248], [9.431, 1.311, 2.703], [4.438, 4.146, 7.322], [7.124, 4.644, 7.038], [3.819, 2.23, 3.765], [6.93, 7.245, 5.315], [5.503, 10.132, 3.965], [1.873, 4.146, 9.032], [5.151, 1.011, 9.111], [6.492, 6.202, 10.49], [2.645, 1.339, 8.094], [6.973, 1.678, 3.96], [6.107, 9.576, 6.746], [4.845, 0.749, 1.445], [10.499, 2.138, 8.13], [10.551, 9.93, 1.046]], "Sn": [[2.142, 9.451, 4.214], [0.526, 6.419, 5.857], [0.372, 8.706, 8.256], [2.457, 3.765, 4.336], [8.303, 7.019, 9.927], [7.047, 9.22, 4.957], [4.537, 9.56, 2.244], [1.323, 2.247, 9.441], [3.077, 1.72, 1.882]], "Zn": [[4.369, 2.308, 7.742], [6.401, 0.514, 7.664], [2.862, 4.989, 0.122], [2.583, 6.677, 2.713], [0.104, 5.201, 9.234], [0.031, 3.412, 6.605], [5.927, 1.877, 0.124], [7.54, 4.661, 0.727], [9.43, 0.508, 7.245], [10.129, 9.24, 5.378], [9.649, 10.086, 2.753]]}}, "run_times": ["r²SCAN response to a field in our DFT code, 4 runs (99 to 101 atoms): 27 to 32 s each on one H100."]}